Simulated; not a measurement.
{"formula": "InVO4", "space_group": "Cmcm", "property": "relaxed structure and ground state", "method": {"name": "PBE+U (U = 2.4 eV on V)", "program": "dft", "in_general": "The crystal is relaxed with density functional theory in a plane-wave PAW code, using PBE+U, with spin. That is PBE, a GGA functional, with Dudarev's U of 2.4 eV on V, 2.8 eV on Cr, 3.9 eV on Mn, 3.5 eV on Fe, 3.32 eV on Co, 6.2 eV on Ni, 4.38 eV on Mo and 6.2 eV on W. DFT starts from a learned potential's guess (PET-MAD or PET-OMat) where that lies near the starting structure, and from the starting structure too where the guess goes far. A few collinear magnetic orders are tried wherever a moment survives, and the relaxation keeps the starting symmetry unless such an order, or an order of the orbitals, lowers it. All this is at 0 K, for perfectly ordered crystals, without zero-point energy, spin–orbit coupling or long-range dispersion forces. Each U acts on the metal's d orbitals, made orthogonal to its neighbours' orbitals. The values are those that Wang et al. use (2021, Sci. Rep. 11, 15496), but we refitted V's, Cr's and Fe's to measured enthalpies, since theirs act on other orbitals and are too strong on these. With a U the d electrons can settle in several states, so the DFT code searches for the lowest within the cell. Where its orbitals have less symmetry than the crystal, the atoms are free to follow.", "caveats": ["The reference energies of O₂, F₂, Cl₂ and each metal with a U, and most values of U, were fitted to measured formation enthalpies, which may have included this crystal's."]}, "values": {"volume_Å3_per_atom": 14.17, "density_g_per_cm3": 4.49, "formation_energy_eV_per_atom": -2.203, "band_gap_eV": 3.04, "least_direct_gap_eV": 3.07, "magnetic_order": "none"}, "structure": {"cell": {"a": 5.795, "b": 8.703, "c": 6.74}, "sites": [["In", "4a", 0, 0, 0], ["V", "4c", 0, 0.3566, 0.25], ["O", "8f", 0, 0.2453, 0.048], ["O", "8g", 0.2435, 0.9716, 0.25]], "relaxed_in": "PBE+U (U = 2.4 eV on V)", "starting_structure": "a measured one from the Crystallography Open Database", "before_relaxation": {"space_group": "Cmcm", "cell": {"a": 5.765, "b": 8.542, "c": 6.592}, "sites": [["In", "4a", 0, 0, 0], ["V", "4c", 0, 0.3626, 0.25], ["O", "8f", 0, 0.2503, 0.0434], ["O", "8g", 0.2407, 0.9787, 0.25]]}}, "measured": ["Measured at an unlisted temperature: a = 5.765 Å, b = 8.542 Å and c = 6.592 Å (Touboul and Tolédano, Acta Crystallographica B 36, 240, 1980; COD 2106117). The relaxed volume is 4.7% larger. In the measured cell, the relaxed fractional coordinates put every atom within 0.07 Å of its measured place."], "notes_on_the_results": {"notes": ["Relaxed InVO₄: space group Cmcm, 12 atoms in the primitive cell, 14.17 Å³ per atom, 4.49 g/cm³", "Neighbours: In has 6 O (2 at 2.16 and 4 at 2.21 Å) [InO₆ octahedron, angles 79 to 101°]. V has 4 O (2 at 1.67 and 2 at 1.79 Å) [VO₄ tetrahedron]. O1 has 1 V at 1.67 Å and 1 In at 2.16 Å (V–O–In 134°). O2 has 1 V at 1.79 Å and 2 In at 2.21 Å. The shortest In–In distance is 3.37 Å and In–V 3.53 Å.", "Formation energy: −2.203 eV per atom, from tetragonal In (space group I4/mmm), V's fitted energy and O₂'s fitted energy.", "Magnetism: no moments survive from a start with parallel spins.", "Occupations of the d shells' natural orbitals, out of 1 for each spin, with U = 2.4 eV on V: V, 0.37, 0.34, 0.32, 0.30, 0.29 in both spins.", "Band gap (PBE+U): 3.04 eV, indirect, from Γ to a point near k = (0.22, 1, 0). The least direct gap is 3.07 eV, at the zone-boundary point k = (0, 1, 0). Here k is in the reciprocal axes of the conventional cell."]}, "run_times": {"this_calculation": ["PBE+U single point, 2 runs (12 atoms): 17 s (240 k-points) and 25 s (60 k-points, spin-polarised) on 4 vCPUs (Intel Xeon).", "PBE+U relaxation (12 atoms, 60 k-points, 7 steps): 63 s on 4 vCPUs (Intel Xeon).", "PBE+U single point with band energies, 2 runs (12 atoms, 240 k-points): 9 s (bands at 16 k-points) and 35 s (bands at 78 k-points) on 4 vCPUs.", "Together these used 9.9 vCPU-minutes."]}}